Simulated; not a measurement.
{"formula": "CeVO3", "space_group": "P2_1/c", "property": "a calculation that gave no result", "of": {"calculation": "magnetocrystalline anisotropy", "settings": {"functional": "r2SCAN", "self-consistent": false}}, "method": {"name": "magnetocrystalline anisotropy, for the crystal as relaxed in r²SCAN+U (U = 1 eV on Ce and 1 eV on V)", "program": "dft"}, "notes": ["The remaining notes are on the crystal's structure and ground state.", "In our tests on oxides, the gap in r²SCAN with a U missed measured ones by 0.5 eV on average, and was about as often too wide as too narrow.", "r²SCAN+U can choose the wrong magnetic order, or give one to a crystal that really has none.", "With a U, an order of the d orbitals can distort a crystal far more than it really does."], "caution": "The crystal's structure or ground state is in some doubt; see the notes after the results.", "structure": {"cell": {"a": 7.709, "b": 5.515, "c": 5.655, "beta": 90.19}, "sites": [["Ce", "4e", 0.2501, 0.0102, 0.459], ["V", "2a", 0, 0, 0], ["V", "2b", 0.5, 0, 0], ["O", "4e", 0.0419, 0.2108, 0.7023], ["O", "4e", 0.25, 0.5784, 0.5181], ["O", "4e", 0.4574, 0.2016, 0.7134]], "relaxed_in": "r²SCAN+U (U = 1 eV on Ce and 1 eV on V)", "starting_structure": "a measured one from the Crystallography Open Database"}, "ground_state": {"method": "r²SCAN+U", "program": "dft", "energy_above_hull_meV_per_atom": 0, "magnetic_order": "ferrimagnetic", "kind_of_order_is_decided_in_this_method": false}, "notes_on_the_results": {"notes": ["The anisotropy is not settled, since the spins' response to spin–orbit coupling comes out unstable. An unstable response may be the method's fault, or the calculated collinear order may be no minimum.", "The remaining notes are on the crystal's structure and ground state.", "The crystal's structure is within 0.1 Å of space group Pnma.", "The crystal's relaxation began in space group Pnma with 20 atoms in the primitive cell, and didn't keep that symmetry.", "One compound that might be among its lowest competing phases, Ce₁₆O₂₇ (from the Materials Project, space group P1, with 86 atoms in its primitive cell), went uncalculated, so the energy above the hull may be too low.", "Learned potentials relaxed some other structures of this formula and put them higher, and DFT didn't calculate them, so one may still be lower.", "The magnetic order is undecided, since the lowest states are too close to rank with confidence.", "The gap depends on the order: in r²SCAN+U and on the same k-points, another state, with opposed spins and no net moment, has a gap that is 0.10 eV wider."]}, "run_times": {"this_calculation": ["r²SCAN single point with force-theorem magnetic anisotropy, stopped by an error, 3 runs (20 atoms, 64 k-points, spin-polarised): 5.2 to 8.5 min each on 16 vCPUs (AMD EPYC), summing to 20 min."]}}